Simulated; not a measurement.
{"step": "HN(CH3)2* → N(CH3)2* + H*", "face": "Ti₅Si₃(0001)", "about": "Part of a network of reactions for the thermal atomic layer deposition of Ti5Si3 on itself. The slab was cut from the crystal at rev-vdW-DF2's lattice (a = 7.444, c = 5.105 Å), and is 7.7 Å thick, with its lowest 53% of atoms held and Si and Ti outermost. In rev-vdW-DF2 it had the lowest surface energy of 13 endings of 3 low-index faces that aren't polar, each in its smallest cell, at chemical potentials midway between those of the film's equilibria with its two neighbouring solids. It's a magnet in rev-vdW-DF2, with up to 0.3 μB on an atom, and the learned potentials that proposed its structures take no spin. In rev-vdW-DF2's tests of this slab with Cl, CO and an adatom, a finer k-mesh than the energies' moved an energy of adsorption by up to 0.005 eV (0.2%), and more held layers by 0.08 eV (3.8%), where the percentages are of those energies' mean size. The moments lie in the slab's held underside, and the calculated crystal has none. They vary by a few μB a cell with the method and the k-mesh, at little cost in energy. r²SCAN+rVV10 would make the clean slab a stronger magnet, and 10 meV an atom lower than without spin, but that state isn't used.", "method": "Plane-wave PAW DFT in our DFT code. rev-vdW-DF2 made the structures and vibrations, from starts that learned potentials proposed, and r²SCAN+rVV10, optB88-vdW and RPBE are single points on those structures. optB88-vdW is close kin to rev-vdW-DF2, so their agreement shows little, and RPBE has no dispersion, so it binds large fragments too weakly. A star marks what is adsorbed. Each fragment is alone in its cell on a clean face, where a film that grows is crowded and rough. Energies are electronic, with no zero-point energy unless they say so. The slab is Ti54Si36, with its lowest 48 atoms held, in a cell of 1.44 nm² by 25 Å, with a dipole correction. Its k-mesh is 2×2 shifted for structures and 3×3 shifted for energies, which are extrapolated from a Gaussian smearing of 0.2 eV. Each energy had a search for lower electronic states. rev-vdW-DF2's also tested for a magnet, and the other methods have spin only where it found one. Wavenumbers are with the slab held still, so by the reduced mass the stretch of a bond to one of its atoms is too low, by up to about half where that atom is much the lighter. Reactants and products are each at their lowest found, and apart, from runs that aren't among those timed here. Free molecules and solids were relaxed in rev-vdW-DF2 too, in cells and meshes of their own, and each method has one cutoff for them and the slab. Atoms count as bonded within 1.22 times the sum of their covalent radii plus 0.1 Å, and hollows of different stacking aren't told apart.", "search": "The learned potential PET-MAD began 18 scans and 40 guesses with the bonds half made, and refined the lowest, which it also tried at 24 other places. Another learned potential climbed from 32 copies of the lowest tops. DFT tried 4 of the lowest paths, and a lower one may exist. Moves between sites and conformers are taken to be faster than the step. One calculator jumped between all these structures, which is the likely cause of any warning on its trajectory's energy.", "known_errors": ["Against 15 barriers of small molecules on Ru, Rh, Ir and NiAl, derived from measurements (three are those of functionals that match molecular beams, one of them RPBE), the mean absolute error was 0.41 eV (46% of the mean size) in rev-vdW-DF2, 0.50 (55%) in r²SCAN+rVV10, 0.35 (39%) in optB88-vdW and 0.16 (18%) in RPBE. On average rev-vdW-DF2 put the 7 from the gas 0.56 eV (77%) too low, the 5 splittings on the surface 0.29 eV (31%) too low and the 3 recombinations 0.28 eV (22%) too high. In rev-vdW-DF2, 29 differences between them of over 0.2 eV (0.87 on average) were 58% off, and 86% had the right sign. So rev-vdW-DF2 missed our pass mark (0.2 eV and 25%, with differences under 50% off and 85% right in sign). RPBE met it. Trends between faces are barely tested. No measured case had a halogen, a precursor or a large ligand, or was on Mo or a silicide.", "A random 162 steps were searched again on PET-MAD alone, about three times as hard and from another seed. In rev-vdW-DF2 its top was over 0.1 eV lower (about 14% of a typical barrier) in 24, and that much higher in 11. Only 10 of the lower ones were converged saddles that lead to the products, and those were at most 0.5 eV lower.", "As a test of the program alone, VASP made r²SCAN+rVV10 single points on the same structures for 1099 steps of smaller fragments without spin. Its barriers differed from our DFT code's by a mean 0.004 eV (0.6% of their mean size), and by at most 0.03."], "outcome": "The top is a saddle that was converged on DFT's forces, with a negative curvature along its mode. DFT relaxations from its two sides gave the structures before and after it. Those could stop at 0.05 eV/Å, so either may be a shelf and no true minimum.", "top_above_the_reactants_eV": {"rev-vdW-DF2": 0.74, "r²SCAN+rVV10": 0.8, "optB88-vdW": 0.78, "RPBE": 0.84, "range": "0.10 eV, 13% of their mean size (0.06 eV without RPBE)"}, "top_above_the_free_molecule_eV": {"rev-vdW-DF2": -0.68, "r²SCAN+rVV10": -0.73, "optB88-vdW": -0.68, "RPBE": 0.16, "range": "0.89 eV, 158% of their mean size (0.05 eV without RPBE)", "signs": "differ, but only by RPBE's"}, "reaction_energy_eV": {"rev-vdW-DF2": -1.64, "r²SCAN+rVV10": -1.74, "optB88-vdW": -1.54, "RPBE": -1.07, "range": "0.67 eV, 45% of their mean size (0.20 eV without RPBE)", "signs": "agree"}, "rates": {"about": "By transition-state theory, at kT/h over the highest in free energy of the top and the two sides, with no tunnelling, diffusion or count of equivalent paths. Where two fragments meet, a constant is per site, and is to be multiplied by both coverages. The adsorbate's atoms vibrate harmonically on a rigid slab, with imaginary modes and those under 50 cm⁻¹ raised to that, which understates the entropy of what is loosely bound.", "°C": [200, 300, 400], "forward": {"rev-vdW-DF2_zero_point_change_to_the_top_eV": -0.22, "rev-vdW-DF2_prefactor_over_the_top_at_300_°C_per_s": "1.1e+13", "log10_rate_constant_per_s": {"rev-vdW-DF2": [7.4, 8.4, 9.2], "r²SCAN+rVV10": [6.8, 7.9, 8.7], "optB88-vdW": [6.9, 8.0, 8.9], "RPBE": [6.4, 7.6, 8.5], "range": [1.0, 0.8, 0.7], "range_without_RPBE": [0.6, 0.5, 0.5]}}, "backward": {"rev-vdW-DF2_zero_point_change_to_the_top_eV": -0.03, "rev-vdW-DF2_prefactor_over_the_top_at_300_°C_per_s": "2.0e+14", "log10_rate_constant_per_s": {"rev-vdW-DF2": [-10.8, -6.3, -3.2], "r²SCAN+rVV10": [-12.5, -7.7, -4.4], "optB88-vdW": [-10.3, -5.9, -2.8], "RPBE": [-5.8, -2.2, 0.4], "range": [6.7, 5.5, 4.8], "range_without_RPBE": [2.2, 1.8, 1.6]}}, "from_the_gas": {"about": "Of an ideal gas that is trapped at every collision, and then either leaves or takes this step, on 15 sites a nm².", "collisions_per_site_and_s_at_10_Pa": [12000.0, 11000.0, 10000.0], "log10_chance_per_collision": {"rev-vdW-DF2": [0.0, 0.0, 0.0], "r²SCAN+rVV10": [0.0, 0.0, 0.0], "optB88-vdW": [0.0, 0.0, 0.0], "RPBE": [-4.4, -4.2, -4.0], "range": [4.4, 4.2, 4.0], "range_without_RPBE": [0.0, 0.0, 0.0]}}}, "in_rev-vdW-DF2": {"apart": {"HN(CH3)2*": "N to 1 Ti", "N(CH3)2*": "C to 1 Ti (×2); H to 1 Ti (×2); N to 3 Ti", "H*": "H to 3 Ti"}, "along_the_path": {"before": {"eV_against_the_top_on_the_structures_mesh": -0.72, "parting_N5–H6_Å": 1.03, "bonded": "N to 1 Ti"}, "top": {"eV_against_the_top_on_the_structures_mesh": 0.0, "parting_N5–H6_Å": 1.37, "bonded": "N to 1 Ti; H to 1 Ti"}, "after": {"eV_against_the_top_on_the_structures_mesh": -1.42, "parting_N5–H6_Å": 2.73, "bonded": "N to 1 Ti; H to 3 Ti"}}, "at_the_top": {"bonds_to_the_slab_Å": {"N5–Ti(s)": [2.04], "H6–Ti(s)": [1.92]}, "own_bonds_Å": {"C1–N5": 1.46, "N5–C7": 1.47}, "bader_charge_e": -0.47, "bader_charges_e": {"C1": 0.32, "N5": -1.02, "C7": 0.3}, "work_function_eV": {"clean": 4.54, "with_it": 4.04}, "d_band_centre_of_the_bonded_atoms_when_clean_eV": 0.95, "moment_of_the_cell_μB": {"clean": 2.07, "with_it": 1.85}, "largest_move_of_a_slab_atom_Å": 0.36, "wavenumbers_cm-1": "1274i 63 73 93 158 183 219 275 367 488 852 904 1010 1064 1102 1129 1204 1376 1402 1418 1419 1428 1438 1443 2889 2893 2960 2963 2993 3016", "structure_Å": "C1 0.00 0.00 2.99; H2 -0.41 -0.82 3.61; H3 0.38 0.79 3.67; H4 -0.82 0.41 2.38; N5 1.07 -0.52 2.14; H6 1.34 0.54 1.33; C7 2.23 -0.90 2.97; H8 1.89 -1.59 3.76; H9 2.68 -0.01 3.45; H10 2.99 -1.41 2.37; Ti(s) 1.20 -0.97 0.15"}}, "notes": ["No barrier was sought between the gas and its adsorbed state."], "doubts": ["Some of these results are doubtful; see the notes after them."], "notes_on_the_results": {"doubts": ["HN(CH3)2* has no spin in r²SCAN+rVV10, which would make the slab a stronger magnet. Its energy includes rev-vdW-DF2's change with spin less the clean slab's, of -0.02 eV.", "HN(CH3)2* had the program's warning on its electronic state: unconfirmed state.", "N(CH3)2* has no spin in r²SCAN+rVV10, which would make the slab a stronger magnet. Its energy includes rev-vdW-DF2's change with spin less the clean slab's, of -0.04 eV.", "N(CH3)2* had the program's warning on its electronic state: unconfirmed state.", "H* has no spin in r²SCAN+rVV10, which would make the slab a stronger magnet. Its energy includes rev-vdW-DF2's change with spin less the clean slab's, of -0.03 eV.", "H* had the program's warning on its electronic state: changed order, unconfirmed state.", "The top has no spin in r²SCAN+rVV10, which would make the slab a stronger magnet. Its energy includes rev-vdW-DF2's change with spin less the clean slab's, of 0.00 eV.", "The top had the program's warning on its electronic state: unconfirmed state."]}, "run_times": ["a search for a fragment's poses with the learned potential PET-MAD (100 atoms): 520 s on 16 vCPUs (AMD EPYC).", "a search for a step's saddles with the learned potential PET-MAD (100 atoms): 712 s on 16 vCPUs (Intel Xeon).", "rev-vdW-DF2 search for a saddle and its ends in our DFT code, with the learned potential PET-MAD choosing the steps, 2 runs (100 atoms): 3,237 to 7,898 s each on 16 vCPUs (Intel Xeon).", "rev-vdW-DF2 relaxation of a slab in our DFT code (90 atoms): 360 s on 16 vCPUs (AMD EPYC).", "rev-vdW-DF2 single point on a slab in our DFT code, with a search for lower electronic states, 5 runs (90 to 100 atoms): 38 to 9,352 s each on 16 vCPUs (AMD EPYC, Intel Xeon).", "r²SCAN+rVV10 single point on a slab in our DFT code, with a search for lower electronic states, 2 runs (90 to 100 atoms): 240 to 334 s each on 16 vCPUs (AMD EPYC, Intel Xeon).", "optB88-vdW single point on a slab in our DFT code, with a search for lower electronic states, 2 runs (90 to 100 atoms): 889 to 1,741 s each on 16 vCPUs (AMD EPYC).", "RPBE single point on a slab in our DFT code, with a search for lower electronic states, 2 runs (90 to 100 atoms): 942 to 1,175 s each on 16 vCPUs (AMD EPYC).", "searches for saddles and their ends with a learned potential, and not DFT (100 atoms): 18 s on one shared H100.", "rev-vdW-DF2 force constants of an adsorbate by finite differences in our DFT code, 2 runs (100 atoms): 1,196 to 1,559 s each on 16 vCPUs (AMD EPYC, Intel Xeon)."]}